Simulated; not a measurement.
{"material": "amorphous As₃₉Ge₆Te₅₅", "nominal_atomic_percent": {"As": 39.0, "Ge": 6.0, "Te": 55.0}, "how_its_cells_were_made": "A learned potential (a NEP) cooled 6 melts of about 100 atoms (starting temperature 1200 K) at 0.7 K/ps, under 0.3 GPa, and another, PET-MAD, annealed them. VASP, in r²SCAN+rVV10 without spin, then relaxed each glass's atoms and volume at 0 K. The melts were cooled under a load, which was chosen to bring six trial glasses near their measured densities. So fast a quench leaves more disorder than a real glass has, and the composition may really crystallise or unmix.", "cell": "Number 1 of 6. One cell's values scatter about the glass's.", "atoms_in_the_cell": {"As": 38, "Ge": 6, "Te": 54}, "structure": {"method": "A learned potential's quench, last relaxed in r²SCAN+rVV10 by our DFT code.", "cubic_cell_side_angstrom": 14.625, "positions_angstrom": {"As": [[4.28, 2.31, 14.12], [10.4, 12.2, 7.29], [4.8, 4.27, 7.63], [10.59, 13.73, 13.17], [2.99, 7.25, 14.1], [8.33, 2.55, 7.59], [12.39, 14.14, 11.52], [5.97, 8.4, 5.84], [10.52, 6.14, 7.98], [10.25, 5.32, 5.62], [4.34, 0.59, 12.28], [3.34, 4.6, 1.91], [12.17, 4.32, 7.95], [0.64, 12.55, 6.67], [4.45, 13.45, 2.13], [13.15, 11.83, 11.99], [5.28, 1.95, 8.5], [9.88, 1.78, 0.83], [2.69, 5.16, 12.76], [2.23, 3.07, 3.51], [6.32, 9.91, 3.87], [2.44, 8.71, 10.68], [9.65, 6.58, 0.52], [10.59, 8.91, 12.18], [8.01, 3.61, 13.93], [6.41, 7.74, 0.86], [10.61, 3.02, 6.56], [11.6, 5.1, 1.06], [1.33, 4.69, 5.15], [12.7, 5.48, 5.02], [9.45, 11.84, 12.13], [3.26, 6.15, 5.6], [11.26, 10.88, 10.71], [8.03, 4.86, 1.44], [0.21, 3.51, 10.73], [10.02, 3.71, 2.44], [13.57, 12.97, 3.55], [14.51, 13.03, 1.14]], "Ge": [[12.04, 12.62, 0.32], [8.03, 9.52, 6.68], [2.87, 6.28, 10.53], [8.26, 13.38, 10.55], [4.52, 9.85, 7.23], [5.74, 10.22, 9.44]], "Te": [[11.4, 2.63, 13.5], [8.05, 8.14, 2.9], [4.37, 12.23, 6.21], [10.77, 10.67, 1.55], [8.9, 5.96, 12.67], [1.01, 14.19, 4.54], [5.67, 4.25, 12.94], [12.22, 3.13, 10.27], [6.45, 0.45, 4.97], [9.41, 13.22, 3.46], [4.93, 5.67, 3.67], [1.17, 8.77, 12.94], [7.57, 1.1, 11.59], [2.05, 13.97, 12.89], [7.2, 4.74, 6.64], [9.96, 14.29, 8.81], [1.2, 10.88, 1.22], [11.44, 14.0, 5.65], [7.59, 9.45, 13.86], [7.97, 12.16, 6.2], [13.75, 1.0, 13.32], [1.84, 8.25, 4.77], [13.84, 7.86, 9.96], [3.03, 11.57, 3.57], [7.45, 11.8, 0.65], [1.46, 6.41, 1.47], [2.02, 8.96, 7.43], [11.65, 6.65, 11.33], [14.6, 2.98, 2.13], [4.53, 9.15, 2.12], [4.8, 12.3, 14.43], [11.46, 0.07, 2.11], [1.38, 3.01, 7.19], [5.83, 12.82, 9.76], [6.48, 1.29, 0.6], [13.54, 14.35, 7.57], [8.16, 9.24, 9.27], [0.08, 4.92, 12.9], [12.04, 8.3, 7.55], [0.82, 5.45, 8.91], [0.25, 11.45, 10.01], [5.23, 6.11, 9.48], [12.12, 8.99, 14.33], [14.01, 10.85, 5.1], [4.04, 1.41, 6.22], [12.37, 6.91, 2.85], [10.16, 8.87, 5.36], [4.83, 9.18, 11.68], [8.87, 3.1, 10.11], [6.54, 2.5, 3.12], [2.45, 0.28, 1.37], [3.37, 2.14, 10.32], [1.52, 13.91, 10.04], [12.84, 2.93, 4.22]]}}, "density": {"method": "The volume that VASP's r²SCAN+rVV10 gave after the learned potential's quench.", "known_error": "It was about 4% under the measured density in 32 chalcogenide glasses and films.", "g_per_cm3": 5.4}, "thermal_conductivity": {"method": "Calculated by the harmonic theory of Allen and Feldman, in r²SCAN+rVV10 without spin, by our plane-wave PAW DFT code. That relaxed the cell's atoms again at its volume, to 0.003 eV/Å, and found its force constants by perturbation theory, at 300 eV and Γ. They were interpolated to 4×4×4 wavevectors. The long-ranged forces of the Born charges are left out in this cell, where the filled and empty levels at that k-point, which may be a defect's, lie within 0.5 eV, and the levels there are smeared by 0.05 eV. A mode's diffusivity sums its couplings to the others by the heat flux, and we gave that sum's delta function a Gaussian's standard deviation of 0.31 meV, which is four spacings of the lower half of the modes. The modes have Bose–Einstein statistics, and the structure is frozen at every temperature. Anharmonicity, the long free paths of sound waves, any electrons' heat and a film's interfaces are left out.", "known_error": "It usually reads low, and it failed its check on changes. For about 35 chalcogenide glasses and films at room temperature, it gave a median of about 0.75 of the measured value, and 0.6 to 1.15 for eight in ten. Most bulk selenides read about 0.7, as did Ge₂Sb₂Te₅, the best-measured film, while one laboratory's films and two Te-rich glasses mostly read high. It followed the changes among bulk Ge–Ga–Se glasses, but among like tellurides it did worse than assuming none. Other temperatures are unchecked, and many such glasses soften or crystallise below 600 K.", "at_300_k_w_per_m_k": 0.136, "along_x_y_and_z_at_300_k_w_per_m_k": [0.147, 0.119, 0.141], "by_temperature_w_per_m_k": {"100 K": 0.127, "150 K": 0.132, "200 K": 0.134, "250 K": 0.135, "300 K": 0.136, "400 K": 0.136, "500 K": 0.136, "600 K": 0.137}}, "run_times": ["r²SCAN+rVV10 relaxation, perturbation theory and Allen–Feldman sums in our DFT code (98 atoms): 1,113 s on 16 vCPUs (AMD EPYC)."]}